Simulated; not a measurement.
{"material": "amorphous Mg₀.₇Hf₀.₃O₁.₁₁N₀.₁₂ on 4H-SiC", "family": "amorphous insulators on GaN and silicon carbide", "design": {"channel": "4H-SiC", "host": "Mg", "guest": "Hf", "share": 0.3, "nitrogen": 0.1}, "what": "one cell of amorphous Mg₀.₇Hf₀.₃O₁.₁₁N₀.₁₂", "formula": "Hf16Mg37N6O60", "method": "Quenched from the melt with the learned potential PET-MAD, which also gave the vibrations, and relaxed with its cell in r²SCAN (our DFT code). The gap with vibrations is from one snapshot, so its difference from the gap at rest is noisy. A gap is at Γ. It passes over one filled level for every 20 anions, and up to as many empty ones that are spread over fewer than ten atoms. The optical permittivity is from r²SCAN in VASP.", "check_against_measurements": {"summary": "Barriers for holes were compared with 18 photoemission values from three groups, mostly of simple oxides on GaN. A change of insulator within one group's values was 0.63 eV off, against 1.03 eV for predicting no change, but among the metal oxides alone it was hardly better than predicting no change. Barriers for electrons failed the same check (1.6 eV off, no better than no change), and oxynitrides, the interface's own dipole and the other properties are unchecked.", "properties": {"barrier for holes": {"bar": "missed, with an error in a change of 0.63 eV, where 0.5 was allowed and predicting no change gives 1.03", "least_change_taken_as_resolved": "0.65 eV"}}, "failed": {"barrier for electrons": "an error in a change of 1.63 eV, against a bar of 0.50 and 1.60 for predicting no change"}}, "known_limit": "Against 12 measured cases on GaN and SiC, ten of this method's conduction edges were within about 0.8 eV, as often high as low. MgO's was about 3 eV too low, and that of an oxide of Al and Ti 1.5 eV too high. So a change in the barrier for electrons between insulators was no better than predicting none.", "caveats": ["By our own rule, a cell is partly crystallised if its cations' strongest Bragg peak is over half a perfect crystal's. Glassy ones have 0.15 to 0.4 of it, and some lie between.", "The hybrid's gaps of these glasses can miss those of real films by about 2 eV either way. Silica's is 9.9 eV against a measured 8.9 (Afanas'ev and Stesmans, 2000), and MgO's barriers on GaN are 2.3 eV for holes and 0.1 for electrons, against a measured 1.2 and 2.8 (Supardan and colleagues, 2019)."], "quench_ps": 13.8, "partly_crystallised": false, "density_g_cm3": 5.435, "optical_permittivity_zz": 3.418, "gap_ev": {"r2scan": 3.526, "hse06": 4.357, "dielectric_dependent_pbe0": 5.445, "dielectric_dependent_pbe0_with_vibrations": 5.234}, "cations": {"Hf": {"anions_around": 5.938, "median_bond_angstrom": 2.093}, "Mg": {"anions_around": 4.811, "median_bond_angstrom": 2.043}}, "largest_force_left_ev_angstrom": 0.045, "structure_from_learned_potential": {"lattice_angstrom": [[11.378, 0.0, 0.0], [0.0, 11.378, 0.0], [0.0, 0.0, 11.378]], "sites_fractional": [["O", 0.4533, 0.9207, 0.1499], ["O", 0.1489, 0.4948, 0.3802], ["Mg", 0.3317, 0.9752, 0.0427], ["O", 0.0422, 0.3381, 0.5883], ["Mg", 0.6297, 0.2719, 0.7934], ["Mg", 0.5405, 0.2549, 0.0686], ["Hf", 0.9723, 0.001, 0.3931], ["Mg", 0.7643, 0.8556, 0.7605], ["O", 0.4986, 0.8023, 0.5978], ["Mg", 0.4079, 0.4044, 0.6225], ["O", 0.5428, 0.1904, 0.2463], ["Mg", 0.0479, 0.752, 0.0607], ["Mg", 0.4928, 0.6451, 0.6667], ["O", 0.6923, 0.024, 0.1133], ["Hf", 0.9781, 0.0834, 0.8976], ["Mg", 0.5142, 0.7717, 0.9077], ["Hf", 0.3851, 0.4751, 0.8841], ["O", 0.8217, 0.5566, 0.211], ["O", 0.8621, 0.7331, 0.687], ["Hf", 0.4386, 0.052, 0.2688], ["O", 0.7123, 0.9513, 0.6076], ["Hf", 0.2402, 0.2258, 0.0413], ["Mg", 0.11, 0.9886, 0.1209], ["Mg", 0.6681, 0.5428, 0.8077], ["O", 0.0908, 0.6058, 0.6149], ["O", 0.845, 0.1663, 0.9789], ["Mg", 0.2115, 0.9112, 0.549], ["Mg", 0.9965, 0.7492, 0.5866], ["O", 0.77, 0.253, 0.3769], ["O", 0.0763, 0.2084, 0.3332], ["O", 0.6051, 0.9065, 0.8364], ["O", 0.107, 0.9844, 0.8133], ["O", 0.3675, 0.436, 0.2915], ["Hf", 0.8261, 0.9313, 0.1642], ["O", 0.5041, 0.6102, 0.835], ["O", 0.9837, 0.2035, 0.7655], ["O", 0.7558, 0.3902, 0.8516], ["O", 0.3707, 0.8775, 0.8977], ["O", 0.9942, 0.5811, 0.0459], ["Mg", 0.575, 0.5833, 0.4485], ["Mg", 0.9305, 0.64, 0.8168], ["Mg", 0.5547, 0.9477, 0.669], ["Mg", 0.3576, 0.226, 0.8001], ["Mg", 0.1247, 0.787, 0.3376], ["N", 0.8473, 0.8868, 0.3472], ["O", 0.2808, 0.2745, 0.6504], ["O", 0.4142, 0.3713, 0.037], ["O", 0.961, 0.9106, 0.0529], ["Mg", 0.7053, 0.8775, 0.4561], ["N", 0.2943, 0.1042, 0.1736], ["Mg", 0.8055, 0.6383, 0.0569], ["Hf", 0.3219, 0.5915, 0.3588], ["Mg", 0.3154, 0.7208, 0.0768], ["O", 0.7743, 0.647, 0.893], ["O", 0.9201, 0.3632, 0.1407], ["O", 0.9354, 0.1106, 0.5292], ["O", 0.0082, 0.4663, 0.8089], ["O", 0.0804, 0.7153, 0.8798], ["Mg", 0.1167, 0.5412, 0.9262], ["Hf", 0.0152, 0.4969, 0.5038], ["O", 0.2439, 0.6373, 0.209], ["Mg", 0.479, 0.3206, 0.3533], ["O", 0.7033, 0.7007, 0.4363], ["Mg", 0.8148, 0.0825, 0.6545], ["O", 0.2408, 0.8042, 0.6819], ["O", 0.4446, 0.0815, 0.6978], ["O", 0.3407, 0.12, 0.9353], ["O", 0.9329, 0.4226, 0.3559], ["O", 0.0106, 0.6969, 0.2416], ["Mg", 0.9385, 0.2572, 0.428], ["O", 0.8897, 0.0888, 0.2429], ["O", 0.7455, 0.2437, 0.6636], ["O", 0.8356, 0.0016, 0.8149], ["Mg", 0.9956, 0.2113, 0.1713], ["Hf", 0.0228, 0.4994, 0.202], ["O", 0.3996, 0.5634, 0.5337], ["O", 0.1931, 0.0811, 0.5422], ["Hf", 0.7651, 0.4001, 0.272], ["O", 0.2406, 0.3423, 0.885], ["O", 0.0553, 0.871, 0.4898], ["N", 0.474, 0.6866, 0.3252], ["O", 0.6923, 0.3183, 0.1335], ["Mg", 0.8122, 0.3265, 0.0085], ["Mg", 0.0774, 0.1683, 0.6231], ["Hf", 0.8884, 0.3552, 0.7294], ["O", 0.572, 0.9097, 0.3465], ["Mg", 0.4746, 0.0297, 0.8663], ["Hf", 0.4361, 0.8275, 0.4393], ["Hf", 0.8396, 0.7069, 0.3163], ["Hf", 0.1978, 0.8458, 0.8443], ["O", 0.4808, 0.3586, 0.7806], ["N", 0.7401, 0.7686, 0.1627], ["O", 0.8514, 0.4614, 0.5949], ["Mg", 0.7149, 0.0552, 0.9407], ["Hf", 0.5626, 0.7844, 0.198], ["O", 0.9239, 0.6465, 0.4638], ["O", 0.5007, 0.2836, 0.5274], ["Mg", 0.6745, 0.3182, 0.5182], ["O", 0.5833, 0.1634, 0.9187], ["N", 0.0868, 0.1433, 0.0328], ["O", 0.264, 0.7511, 0.4442], ["Mg", 0.3109, 0.4779, 0.1318], ["O", 0.6312, 0.5576, 0.6298], ["Hf", 0.3628, 0.1502, 0.5458], ["Mg", 0.7816, 0.6231, 0.5764], ["O", 0.1112, 0.9565, 0.2883], ["O", 0.4864, 0.7072, 0.0633], ["Mg", 0.211, 0.3351, 0.3231], ["Mg", 0.252, 0.6434, 0.6217], ["O", 0.1992, 0.852, 0.0504], ["O", 0.2931, 0.5136, 0.7334], ["Mg", 0.7172, 0.1553, 0.2312], ["Mg", 0.2086, 0.0945, 0.3461], ["Mg", 0.1632, 0.3899, 0.7293], ["O", 0.6275, 0.4364, 0.3778], ["O", 0.3284, 0.2226, 0.3846], ["O", 0.1635, 0.3823, 0.1524], ["O", 0.2761, 0.5752, 0.9853], ["N", 0.3663, 0.9924, 0.4297]]}, "structure_after_r2scan": {"lattice_angstrom": [[11.643, -0.065, -0.139], [-0.065, 11.099, 0.213], [-0.139, 0.213, 11.352]], "sites_fractional": [["O", 0.4348, 0.9357, 0.1613], ["O", 0.121, 0.4847, 0.3516], ["Mg", 0.325, 0.9902, 0.0377], ["O", 0.0427, 0.3302, 0.6095], ["Mg", 0.6271, 0.2721, 0.793], ["Mg", 0.5314, 0.26, 0.0622], ["Hf", 0.9817, 0.9807, 0.4049], ["Mg", 0.7783, 0.8248, 0.7689], ["O", 0.4923, 0.8044, 0.6077], ["Mg", 0.4215, 0.4083, 0.6199], ["O", 0.5247, 0.2014, 0.2403], ["Mg", 0.0557, 0.7517, 0.0622], ["Mg", 0.4951, 0.6374, 0.6724], ["O", 0.6699, 0.0011, 0.1335], ["Hf", 0.9692, 0.0569, 0.9087], ["Mg", 0.5138, 0.7785, 0.9091], ["Hf", 0.393, 0.4927, 0.8846], ["O", 0.8186, 0.5541, 0.2087], ["O", 0.8884, 0.7157, 0.6918], ["Hf", 0.4115, 0.0715, 0.2702], ["O", 0.7197, 0.934, 0.6189], ["Hf", 0.2262, 0.2399, 0.0313], ["Mg", 0.1197, 0.9961, 0.125], ["Mg", 0.6778, 0.5458, 0.8142], ["O", 0.1206, 0.5664, 0.6002], ["O", 0.8373, 0.1231, 0.0135], ["Mg", 0.2194, 0.909, 0.5405], ["Mg", 0.0263, 0.7205, 0.6006], ["O", 0.7448, 0.2398, 0.3762], ["O", 0.0745, 0.2178, 0.3222], ["O", 0.5973, 0.9174, 0.8463], ["O", 0.0996, 0.9836, 0.8137], ["O", 0.3596, 0.4444, 0.2843], ["Hf", 0.8337, 0.9472, 0.1624], ["O", 0.5221, 0.6152, 0.8472], ["O", 0.9516, 0.1779, 0.766], ["O", 0.7594, 0.3836, 0.8539], ["O", 0.3668, 0.8792, 0.9022], ["O", 0.9835, 0.5845, 0.0387], ["Mg", 0.589, 0.5889, 0.4525], ["Mg", 0.9376, 0.63, 0.8414], ["Mg", 0.5652, 0.9483, 0.6761], ["Mg", 0.3487, 0.2479, 0.7991], ["Mg", 0.1387, 0.7707, 0.3276], ["N", 0.8526, 0.8848, 0.3456], ["O", 0.2879, 0.2914, 0.6421], ["O", 0.4083, 0.3802, 0.0358], ["O", 0.9688, 0.9135, 0.0557], ["Mg", 0.7191, 0.8784, 0.4609], ["N", 0.2733, 0.1164, 0.1672], ["Mg", 0.8054, 0.6497, 0.0567], ["Hf", 0.3511, 0.6089, 0.3499], ["Mg", 0.331, 0.7469, 0.0768], ["O", 0.7758, 0.6678, 0.8895], ["O", 0.91, 0.3552, 0.1327], ["O", 0.9312, 0.0965, 0.528], ["O", 0.003, 0.4627, 0.8139], ["O", 0.087, 0.7118, 0.8844], ["Mg", 0.1215, 0.5158, 0.9431], ["Hf", 0.011, 0.4728, 0.4917], ["O", 0.2544, 0.6653, 0.2108], ["Mg", 0.4744, 0.3315, 0.3513], ["O", 0.7199, 0.6994, 0.4415], ["Mg", 0.8172, 0.0743, 0.6674], ["O", 0.2204, 0.7989, 0.6798], ["O", 0.4451, 0.0796, 0.691], ["O", 0.3349, 0.1346, 0.9296], ["O", 0.9123, 0.4033, 0.3539], ["O", 0.0101, 0.6926, 0.2382], ["Mg", 0.9151, 0.2242, 0.3942], ["O", 0.8854, 0.0977, 0.2591], ["O", 0.7358, 0.2331, 0.6686], ["O", 0.8278, 0.9781, 0.8308], ["Mg", 0.9877, 0.2051, 0.1624], ["Hf", 0.0046, 0.493, 0.1994], ["O", 0.4236, 0.5583, 0.5174], ["O", 0.1863, 0.0842, 0.5439], ["Hf", 0.7503, 0.3944, 0.2672], ["O", 0.2352, 0.3701, 0.8727], ["O", 0.0662, 0.8486, 0.4902], ["N", 0.4929, 0.7078, 0.3244], ["O", 0.6832, 0.3127, 0.1276], ["Mg", 0.8016, 0.2981, 0.0101], ["Mg", 0.0641, 0.1535, 0.6324], ["Hf", 0.8906, 0.348, 0.7306], ["O", 0.5831, 0.9337, 0.3615], ["Mg", 0.466, 0.0372, 0.8616], ["Hf", 0.4514, 0.8426, 0.4421], ["Hf", 0.8467, 0.7039, 0.3182], ["Hf", 0.1959, 0.8441, 0.8441], ["O", 0.4822, 0.3635, 0.7868], ["N", 0.7518, 0.7783, 0.1637], ["O", 0.8489, 0.4446, 0.5862], ["Mg", 0.6992, 0.0336, 0.9419], ["Hf", 0.5803, 0.8231, 0.1941], ["O", 0.9366, 0.6346, 0.4671], ["O", 0.4994, 0.2828, 0.5241], ["Mg", 0.6726, 0.3073, 0.5187], ["O", 0.5829, 0.1622, 0.9242], ["N", 0.0786, 0.1522, 0.0223], ["O", 0.2792, 0.7476, 0.4452], ["Mg", 0.3078, 0.4935, 0.1263], ["O", 0.6419, 0.5655, 0.6397], ["Hf", 0.3576, 0.1569, 0.5481], ["Mg", 0.7974, 0.6157, 0.5811], ["O", 0.1114, 0.9539, 0.2911], ["O", 0.5018, 0.7318, 0.0716], ["Mg", 0.2084, 0.3417, 0.3079], ["Mg", 0.2654, 0.6515, 0.6033], ["O", 0.1984, 0.8639, 0.0466], ["O", 0.3333, 0.5407, 0.7203], ["Mg", 0.686, 0.1397, 0.2449], ["Mg", 0.1962, 0.1014, 0.3525], ["Mg", 0.1666, 0.419, 0.7078], ["O", 0.6236, 0.4407, 0.372], ["O", 0.3252, 0.2249, 0.3775], ["O", 0.1582, 0.4002, 0.1221], ["O", 0.2877, 0.5959, 0.9803], ["N", 0.3567, 0.9946, 0.4319]]}, "run_times": ["r²SCAN and HSE06 on the channel's crystal in our DFT code (8 atoms): 8 s on 16 vCPUs (Intel Xeon).", "melt, quench and vibrations of the glass with PET-MAD, 6 runs (119 atoms): 2,319 to 2,494 s each on 4 vCPUs (AMD EPYC).", "r²SCAN relaxation of the glass in our DFT code, 6 runs (119 atoms): 275 to 1,080 s each on 16 vCPUs (Intel Xeon).", "levels of the glass in our DFT code, once with HSE06 and twice with dielectric-dependent PBE0, 6 runs (119 atoms): 755 to 1,123 s each on 16 vCPUs (Intel Xeon).", "melt and quench of the insulator on the channel with PET-MAD, 10 runs (291 atoms): 628 to 1,644 s each on 16 vCPUs (AMD EPYC, Intel Xeon).", "r²SCAN relaxation of the stack in our DFT code, 10 runs (387 atoms): 293 to 510 s each on 16 vCPUs (Intel Xeon)."]}